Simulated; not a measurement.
{"formula": "Ti4In3Ga", "space_group": "P4/mmm", "property": "orbital make-up of the electronic states", "method": {"name": "r²SCAN, with Löwdin's projections of the states", "program": "our DFT code", "known_error": "In our tests on 61 crystals, our DFT code and VASP agreed within 0.05 eV on a centre and 1 point on a share nine times in ten, but another choice of orbitals often changes a share by 10 to 60% of itself, and typically moves a centre by 0.1 eV, or by 0.3 for an early metal's d and 0.7 for a metal's p."}, "notes": ["Our DFT code projects the states on free atoms' orbitals, made orthogonal by Löwdin's method, and our own script averages over energy, so counts and shares are approximate.", "A shell's centre is the mean energy of the middle 80% of its filled states, over all its element's atoms, and its marks are the means around their 10% and 90% points. Its count includes its share of the bonds, so a formally empty shell has one too.", "Energies are from the Fermi level, and states are counted down to −17 eV. A shell may have gaps between its marks, so its centre is a mean and needn't be a level. Weight in a distant band can pull a mark far out, and the centre too.", "Densities of states are of both spins, and are converged to about 5%, except beside narrow peaks and in dips. Those at the Fermi level are averaged over about 0.1 eV, so beside a steep edge they take in its tail.", "The rest of the states lies in shells that aren't named, such as most elements' outer s, or in no orbital, as between the atoms. Most metals' empty p shells aren't projected on, so their neighbours' counts and shares take in part of that weight.", "These states are calculated without spin–orbit coupling, which would split In 5p."], "caution": "The crystal's structure or ground state is in some doubt; see the notes after the results.", "structure": {"cell": {"a": 2.937, "c": 16.887}, "sites": [["Ti", "2g", 0, 0, 0.13], ["Ti", "2g", 0, 0, 0.3916], ["In", "1c", 0.5, 0.5, 0], ["In", "2h", 0.5, 0.5, 0.2606], ["Ga", "1d", 0.5, 0.5, 0.5]], "relaxed_in": "r²SCAN", "starting_structure": "a calculated one from the Alexandria database"}, "values": {"filled_shells": {"Ti 3d": {"electrons_per_atom": 2.9, "centre_eV": -1.37, "lower_mark_eV": -4.0, "upper_mark_eV": -0.3}, "In 5s": {"electrons_per_atom": 1.1, "centre_eV": -6.39, "lower_mark_eV": -9.1, "upper_mark_eV": -2.9}, "In 5p": {"electrons_per_atom": 2.5, "centre_eV": -3.24, "lower_mark_eV": -7.4, "upper_mark_eV": -1.1}, "Ga 4s": {"electrons_per_atom": 1.1, "centre_eV": -6.87, "lower_mark_eV": -9.2, "upper_mark_eV": -3.5}, "Ga 4p": {"electrons_per_atom": 2.4, "centre_eV": -3.06, "lower_mark_eV": -7.2, "upper_mark_eV": -1.1}}, "states_at_the_fermi_level_per_eV_per_atom": 0.53, "mean_states_per_eV_per_atom_in_ranges_from_the_fermi_level": {"−1.5 to 0 eV": 0.74, "−0.3 to 0 eV": 0.69, "0 to 0.3 eV": 0.46, "0 to 1.5 eV": 0.83}, "shares_at_the_fermi_level_percent": {"Ti 3d": 83, "In 5p": 9, "Ga 4p": 3, "In 5s": 1, "the rest": 5}, "states_at_the_fermi_level_per_eV_per_atom_of_its_element": {"Ti 3d": 0.88, "In 5s": 0.009, "In 5p": 0.12, "Ga 4s": 0.009, "Ga 4p": 0.13}}, "ground_state": {"method": "r²SCAN", "program": "our DFT code", "energy_above_hull_meV_per_atom": 18, "magnetic_order": "antiferromagnetic"}, "notes_on_the_results": {"notes": ["Within 1.5 eV of the Fermi level the density of states, per eV and atom and averaged over about 0.1 eV, is highest (1.50) at the upper end of that range. Within 1.5 eV of the Fermi level it is lowest (0.44) at +0.15 eV.", "The remaining notes are on the crystal's structure and ground state.", "Only some starts reach its moments, and DFT often gives such a metal moments that the real one lacks, so this one's may not be real.", "In its magnetic order, a distortion strains the crystal by up to 0.5%, which is averaged out in the structure that is given."]}, "run_times": {"this_property": ["Our DFT code, r²SCAN single point with density of states, 2 runs (16 atoms, 216 k-points, 968-point k-mesh for the density of states, spin-polarised): 2.5 to 3.9 min each on 16 vCPUs (AMD EPYC)."]}}